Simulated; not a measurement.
{"formula": "AlF3", "space_group": "R-3c", "property": "a dopant's or impurity's charge states, levels and formation energy", "of": {"defect": "Cu on Al's site"}, "series": ["Guests on Al's site in AlF3 (R-3c)", "Cu on Al's site in different crystals"], "results": {"r²SCAN": {"method": {"name": "r²SCAN supercell at one k-point, searched from several starting structures in PBEsol, corrected for its size, and set against HSE06's band edges, with the energies of the states that are stable or nearly so from a larger supercell of 152 atoms", "program": "VASP 6.6.1 for the supercells and the alignment of the band edges, and our DFT code for the host's permittivities, gap in HSE06 and competing phases, with our own scripts for the search, the relaxations and the size correction", "known_error": "As it's run here, against 45 measured levels of 3d metals on a site (19 in Si or Ge), this method was 0.21 eV off on average, or 17% of the gap (101% at worst), and mostly too high, where guessing mid-gap is 24% off. Any that it didn't find in the gap (8) count as at its edge. That missed our pass mark, since it often mistook the change from one guest to another. As it's run here, 30 levels of 3d metals were 0.19 eV from measured ones on average, or 22% of their mean depth, and mostly too high. Any that it didn't find in the gap (1) count as at its edge. The tests of the method as it's run here weren't blind: the calculation, and our rules for which values count, were refined after results on those cases had been seen, though nothing was fitted to them. With earlier builds and no larger supercell, a blind test passed our mark on 28 levels of Ti to Cu, nearly all in tetrahedral semiconductors, whose depths were 0.18 eV from measured ones on average (21% of the mean depth), though both in gaps of over 3.5 eV were 0.8 eV too high. Formation energies were checked only for 8 interstitial 3d metals in Si, and were 0.43 eV (16%) from measured ones on average, and mostly too low.", "formation_energies": "They are VASP's, all lowered by 0.22 eV, which is our DFT code's difference from it on single points at a charge of −1, each with its own elements. That is because VASP's PAW files here are lighter."}, "values": {"host_band_gap_in_HSE06_eV": 10.52, "stable_charges": [0, -1, -2], "further_charges_may_be_stable": true, "transition_levels": [{"charges": "0/-1", "above_valence_band_eV": 4.48, "below_conduction_band_eV": 6.04}, {"charges": "-1/-2", "above_valence_band_eV": 9.13, "below_conduction_band_eV": 1.39}], "formation_energy_with_fermi_level_at_valence_band_top_eV": {"0": 0.38, "-1": 4.86, "-2": 13.98}, "formation_energy_with_fermi_level_in_mid_gap_eV": -0.4, "growth_for_these_energies": {"favours_the_defect": "most", "chemical_potentials_from_elements_at_0_K_eV": {"Cu": -3.33, "Al": -12.17}, "in_equilibrium_with": ["solid CuF₃ from our own calculations"]}, "unpaired_electrons": {"0": 2, "-1": 1, "-2": 0}, "capture_of_a_carrier": {"charge_before": 0, "captures": "electron", "zero_phonon_line_eV": 6.04, "relaxation_energy_eV": 1.42, "mean_phonon_energy_meV": 83, "huang_rhys_factor": 17.1, "classical_barrier_to_nonradiative_capture_eV": 3.76, "emission_peak_if_radiative_eV": 4.62, "emission_width_at_300_K_eV": 0.84}}, "bader_charges": {"method": "Bader's partition of r²SCAN's density in our DFT code, on VASP's structures and spins, in units of e. They are usually much smaller than formal charges.", "by_the_cell's_charge": {"+1": {"guest": 1.87, "atom_that_it_replaces": 2.66, "nearest_neighbours": [{"element": "F", "count": 6, "mean_charge": -0.69, "in_the_perfect_crystal": -0.89}]}, "0": {"guest": 1.85, "atom_that_it_replaces": 2.66, "nearest_neighbours": [{"element": "F", "count": 6, "mean_charge": -0.76, "in_the_perfect_crystal": -0.89}]}, "−1": {"guest": 1.5, "atom_that_it_replaces": 2.66, "nearest_neighbours": [{"element": "F", "count": 6, "mean_charge": -0.84, "in_the_perfect_crystal": -0.89}]}, "−2": {"guest": 0.85, "atom_that_it_replaces": 2.66, "nearest_neighbours": [{"element": "F", "count": 6, "mean_charge": -0.87, "in_the_perfect_crystal": -0.89}]}}}, "second_code": {"method": "Our DFT code repeated the stable states in r²SCAN as single points on VASP's structures and spins, with its own PAW files and its own energies of the elements. It then searched each for a lower electronic state, with the spin free and the atoms held. The structures, the band edges, any change in a larger supercell and any hydrogen-like estimate are taken from the first calculation, so those aren't checked.", "levels_above_valence_band": {"(0/−1)": {"VASP_eV": 4.48, "dft_eV": 4.57, "difference_as_percent_of_the_gap": 0.8}, "(−1/−2)": {"VASP_eV": 9.13, "dft_eV": 9.13, "difference_as_percent_of_the_gap": 0.1}}, "formation_energy_from_the_elements_in_mid_gap": {"VASP_eV": 8.65, "dft_eV": 8.43, "difference_as_percent": -2.5}, "search_by_charge": {"+1": "It found no state more than 0.05 eV lower.", "0": "It found no state more than 0.05 eV lower.", "−1": "It found no state more than 0.05 eV lower.", "−2": "It found no state more than 0.05 eV lower."}}, "g0w0": {"method": "Our DFT code ran G₀W₀ from r²SCAN, without spin–orbit coupling, on the host's own cell, with a k-mesh of 3×3×3, and on the defect's closed shells, with the supercell's 64 sites and one k-point. A closed shell's quasiparticle gives the level with the atoms held, and our own code corrects that for the cell's size, taking its charge as a point. VASP's energy of the relaxation that follows is added where an electron leaves, and subtracted where one arrives. A level that takes several electrons at once is the mean of its steps. These levels weren't converged in the cell's size or checked against measurements, and a d or f level can depend strongly on the functional from which G₀W₀ starts.", "host's_gap_eV": 13.68, "levels": {"(−1/−2)": {"r²SCAN's_level_as_percent_of_HSE06's_gap": 87, "doubt": "Our DFT code warned of this quasiparticle, or it mixes several of r²SCAN's orbitals.", "G₀W₀'s_level_above_its_valence_band_eV": 11.93, "as_percent_of_its_gap": 87, "steps": [{"from_charge": -2, "to_charge": -1, "G₀W₀'s_level_with_the_atoms_held_eV": 10.32, "r²SCAN's_relaxation_energy_eV": 1.79, "change_in_a_larger_supercell_eV": -0.19}]}}}}, "HSE06": {"method": {"name": "HSE06 supercell at one k-point, with the atoms relaxed from where r²SCAN left them after a search in PBEsol, and also from where the other hybrid did, and corrected for its size, with r²SCAN's changes of energy in a larger supercell of 152 atoms", "program": "Our DFT code, after the semilocal runs in VASP 6.6.1, with our own scripts for the search, the relaxations and the size correction", "known_error": "As it's run here, against 45 measured levels of 3d metals on a site (19 in Si or Ge), this method was 0.18 eV off on average, or 16% of the gap (101% at worst), where guessing mid-gap is 24% off. Any that it didn't find in the gap (7) count as at its edge. That missed our pass mark, since it often mistook the change from one guest to another. As it's run here, 30 levels of 3d metals were 0.18 eV from measured ones on average, or 21% of their mean depth. Any that it didn't find in the gap (5) count as at its edge. The tests of the method as it's run here weren't blind: the calculation, and our rules for which values count, were refined after results on those cases had been seen, though nothing was fitted to them."}, "values": {"host_band_gap_eV": 10.54, "stable_charges": [0, -1, -2], "further_charges_may_be_stable": true, "transition_levels": [{"charges": "0/-1", "above_valence_band_eV": 3.88, "below_conduction_band_eV": 6.67}, {"charges": "-1/-2", "above_valence_band_eV": 9.13, "below_conduction_band_eV": 1.41}], "capture_of_a_carrier": {"charge_before": 0, "captures": "electron", "zero_phonon_line_eV": 6.67, "relaxation_energy_eV": 1.75, "mean_phonon_energy_meV": 85, "huang_rhys_factor": 20.6, "classical_barrier_to_nonradiative_capture_eV": 3.47, "emission_peak_if_radiative_eV": 4.92, "emission_width_at_300_K_eV": 0.94}}}, "DD-RSH-CAM": {"method": {"name": "DD-RSH-CAM supercell at one k-point, with the atoms relaxed from where r²SCAN left them after a search in PBEsol, and also from where the other hybrid did, and corrected for its size, with r²SCAN's changes of energy in a larger supercell of 152 atoms", "program": "Our DFT code, after the semilocal runs in VASP 6.6.1, with our own scripts for the search, the relaxations and the size correction", "known_error": "As it's run here, against 42 measured levels of 3d metals on a site (19 in Si or Ge), this method was 0.23 eV off on average, or 19% of the gap (89% at worst), where guessing mid-gap is 24% off. Any that it didn't find in the gap (7) count as at its edge. That missed our pass mark, since it often mistook the change from one guest to another. It gave no value for 3 more. As it's run here, 27 levels of 3d metals were 0.44 eV from measured ones on average, or 51% of their mean depth. We count that as a miss. Any that it didn't find in the gap (7) count as at its edge. It gave no value for 3 more, which may be the harder ones. The tests of the method as it's run here weren't blind: the calculation, and our rules for which values count, were refined after results on those cases had been seen, though nothing was fitted to them."}, "values": {"host_band_gap_eV": 15.53, "stable_charges": null, "transition_levels": [{"charges": "+2/+1", "above_valence_band_eV": null, "below_conduction_band_eV": null}, {"charges": "+1/0", "above_valence_band_eV": null, "below_conduction_band_eV": null}, {"charges": "0/-1", "above_valence_band_eV": 7.11, "below_conduction_band_eV": 8.42}, {"charges": "-1/-2", "above_valence_band_eV": 13.95, "below_conduction_band_eV": 1.58}], "capture_of_a_carrier": {"charge_before": 0, "captures": "electron", "zero_phonon_line_eV": 8.42, "relaxation_energy_eV": 1.9, "mean_phonon_energy_meV": 91, "huang_rhys_factor": 21.0, "classical_barrier_to_nonradiative_capture_eV": 5.59, "emission_peak_if_radiative_eV": 6.52, "emission_width_at_300_K_eV": 1.01}}}}, "agreement": "The functionals r²SCAN and HSE06 agree that this defect can turn negative (an acceptor level), and that it is stable at a charge of 0, −1 and −2. A level counts here however deep it is, and needn't dope the crystal. Further charges may be stable in each. The defect has no settled list of charges in DD-RSH-CAM. Of the levels that can be compared, (0/−1) differs most: r²SCAN, HSE06 and DD-RSH-CAM put it 43%, 37% and 46% of the way up their gaps, and differ by 9% of the gap. Levels that aren't settled in DD-RSH-CAM are left out of this comparison, and may differ more. These results aren't independent: the hybrids start from r²SCAN's structures and spins, or from each other's, and try no other charge, and r²SCAN takes HSE06's band edges. At a charge of +2 their spins differ, with a net moment of 0 μB in r²SCAN, 4 μB in HSE06 and 4 μB in DD-RSH-CAM.", "formation_energy_from_the_elements_in_mid_gap": {"about": "The guest comes from its element at 0 K, and any atom that it replaces returns to its own, so no compound limits their chemical potentials. The Fermi level is in the middle of HSE06's gap, and each method has its own lowest charge there. The elements have r²SCAN's structures and magnetic orders in each method, but for weak moments and moves worth under 0.05 eV, and any change that r²SCAN found in a larger supercell is added in each. Unless it's noted otherwise, the r²SCAN and rev-vdW-DF2 values are VASP's, shifted by our DFT code's difference from it on single points in r²SCAN. The HSE06 value comes from the same code and supercells as its levels, with no dispersion forces. The rev-vdW-DF2 value comes from single points in VASP on r²SCAN's structures and spins, at each charge within 0.5 eV of the lowest in r²SCAN. HSE06's and rev-vdW-DF2's formation energies haven't been checked against measurements. The shift of VASP's values is 0.22 eV downwards.", "r²SCAN": {"program": "VASP, shifted towards our DFT code", "charge": -1, "energy_eV": 8.43}, "HSE06": {"program": "our DFT code", "charge": -1, "energy_eV": 7.85, "by_charge_with_fermi_level_at_valence_band_top_eV": {"0": 9.24, "−1": 13.12, "−2": 22.25}}, "rev-vdW-DF2": {"program": "VASP, shifted towards our DFT code", "charge": -1, "energy_eV": 8.6}, "agreement": {"on_the_sign": "they agree", "spread_eV": 0.75, "spread_as_percent_of_the_mean_size": 9}}, "explaining_quantities": {"about": "These are for the first supercell, and the charges that came out stable, except those whose energy is only an estimate. Each functional relaxes from the last one's structure, and stops once it's predicted to gain under 8 meV more (16 in r²SCAN, after its first step), so distances may be a few hundredths of an Å off its own minimum, or still the last one's. One k-point can split bonds that should be equal, by as much as 6% for a soft centre in a narrow gap, and so a splitting of that size doesn't show a real distortion. A guest's move off its site may be false too. Orbitals are Kohn–Sham ones at the supercell's one k-point, which misses the band edges, and count from that functional's own valence-band top with no correction for the cell's charge, so they aren't transition levels. The nearest atoms needn't all be bonded.", "host_band_edges_on_r²SCAN's_structure_with_the_mean_potentials_aligned": {"r²SCAN": {"valence_band_top_eV": 0.0, "conduction_band_bottom_eV": 9.08}, "HSE06": {"valence_band_top_eV": -1.18, "conduction_band_bottom_eV": 9.34}}, "host_static_permittivity_in_r²SCAN_principal_values": [4.7, 4.7, 5.0], "r²SCAN": {"moments_and_shares": "within VASP's atomic spheres", "nearest_atoms_of_the_replaced_atom_Å": {"F": [1.8, 1.8, 1.8, 1.8, 1.8, 1.8]}, "by_charge": {"+1": {"is_settled": false, "nearest_atoms_Å": {"F": [1.85, 1.85, 1.86, 1.86, 1.86, 1.86]}, "guest_off_its_site_Å": 0.0, "largest_move_of_a_host_atom_Å": 0.15, "the_cell's_moment_μB": 1, "moment_on_the_guest_μB": 0.94, "highest_filled_orbital": {"eV": -0.05, "percent_on_the_guest": 16}, "lowest_empty_orbital": {"eV": -0.03, "percent_on_the_guest": 20}}, "0": {"no_atom_moved_in_this_functional": true, "nearest_atoms_Å": {"F": [1.88, 1.88, 1.88, 1.88, 1.88, 1.88]}, "guest_off_its_site_Å": 0.0, "largest_move_of_a_host_atom_Å": 0.15, "the_cell's_moment_μB": 2, "moment_on_the_guest_μB": 1.22, "highest_filled_orbital": {"eV": 0.07, "percent_on_the_guest": 20}, "lowest_empty_orbital": {"eV": 2.21, "percent_on_the_guest": 66}}, "-1": {"nearest_atoms_Å": {"F": [1.9, 1.9, 2.0, 2.01, 2.01, 2.01]}, "guest_off_its_site_Å": 0.0, "largest_move_of_a_host_atom_Å": 0.25, "the_cell's_moment_μB": 1, "moment_on_the_guest_μB": 0.84, "highest_filled_orbital": {"eV": 4.06, "percent_on_the_guest": 82}, "lowest_empty_orbital": {"eV": 5.1, "percent_on_the_guest": 85}}, "-2": {"nearest_atoms_Å": {"F": [2.1, 2.1, 2.1, 2.1, 2.1, 2.1]}, "guest_off_its_site_Å": 0.01, "largest_move_of_a_host_atom_Å": 0.39, "the_cell's_moment_μB": 0, "highest_filled_orbital": {"eV": 8.65, "percent_on_the_guest": 95}, "lowest_empty_orbital": {"eV": 9.93, "percent_on_the_guest": 3}}}}, "HSE06": {"moments_and_shares": "Hirshfeld's and Voronoi's, in our DFT code", "nearest_atoms_of_the_replaced_atom_Å": {"F": [1.8, 1.8, 1.8, 1.8, 1.8, 1.8]}, "by_charge": {"0": {"nearest_atoms_Å": {"F": [1.86, 1.86, 1.86, 1.86, 1.86, 1.86]}, "guest_off_its_site_Å": 0.0, "largest_move_of_a_host_atom_Å": 0.11, "the_cell's_moment_μB": 2, "moment_on_the_guest_μB": 1.35, "highest_filled_orbital": {"eV": -0.05, "percent_on_the_guest": 5}, "lowest_empty_orbital": {"eV": 4.27, "percent_on_the_guest": 67}}, "-1": {"nearest_atoms_Å": {"F": [1.9, 1.9, 1.99, 1.99, 2.0, 2.0]}, "guest_off_its_site_Å": 0.0, "largest_move_of_a_host_atom_Å": 0.24, "the_cell's_moment_μB": 1, "moment_on_the_guest_μB": 0.87, "highest_filled_orbital": {"eV": 3.19, "percent_on_the_guest": 70}, "lowest_empty_orbital": {"eV": 7.93, "percent_on_the_guest": 84}}, "-2": {"nearest_atoms_Å": {"F": [2.09, 2.1, 2.1, 2.1, 2.1, 2.1]}, "guest_off_its_site_Å": 0.01, "largest_move_of_a_host_atom_Å": 0.38, "the_cell's_moment_μB": 0, "highest_filled_orbital": {"eV": 8.06, "percent_on_the_guest": 90}, "lowest_empty_orbital": {"eV": 11.4, "percent_on_the_guest": 1}}}}, "DD-RSH-CAM": {"moments_and_shares": "Hirshfeld's and Voronoi's, in our DFT code", "nearest_atoms_of_the_replaced_atom_Å": {"F": [1.77, 1.77, 1.77, 1.77, 1.77, 1.77]}, "by_charge": {"+2": {"is_settled": false, "nearest_atoms_Å": {"F": [1.74, 1.74, 1.78, 1.78, 2.09, 2.11]}, "guest_off_its_site_Å": 0.34, "largest_move_of_a_host_atom_Å": 0.69, "the_cell's_moment_μB": 4, "moment_on_the_guest_μB": 1.63, "highest_filled_orbital": {"eV": 0.07, "percent_on_the_guest": 0}, "lowest_empty_orbital": {"eV": 7.75, "percent_on_the_guest": 1}}, "+1": {"is_settled": false, "nearest_atoms_Å": {"F": [1.74, 1.8, 1.81, 1.81, 1.81, 2.13]}, "guest_off_its_site_Å": 0.23, "largest_move_of_a_host_atom_Å": 0.44, "the_cell's_moment_μB": 1, "moment_on_the_guest_μB": 1.64, "highest_filled_orbital": {"eV": 0.02, "percent_on_the_guest": 0}, "lowest_empty_orbital": {"eV": 7.74, "percent_on_the_guest": 0}}, "0": {"is_settled": false, "nearest_atoms_Å": {"F": [1.83, 1.83, 1.83, 1.83, 1.83, 1.83]}, "guest_off_its_site_Å": 0.0, "largest_move_of_a_host_atom_Å": 0.09, "the_cell's_moment_μB": 2, "moment_on_the_guest_μB": 1.65, "highest_filled_orbital": {"eV": -0.07, "percent_on_the_guest": 0}, "lowest_empty_orbital": {"eV": 11.52, "percent_on_the_guest": 80}}, "-1": {"is_settled": false, "nearest_atoms_Å": {"F": [1.89, 1.89, 1.97, 1.97, 1.97, 1.97]}, "guest_off_its_site_Å": 0.0, "largest_move_of_a_host_atom_Å": 0.26, "the_cell's_moment_μB": 1, "moment_on_the_guest_μB": 0.93, "highest_filled_orbital": {"eV": 2.46, "percent_on_the_guest": 56}, "lowest_empty_orbital": {"eV": 16.3, "percent_on_the_guest": 1}}, "-2": {"is_settled": false, "nearest_atoms_Å": {"F": [2.07, 2.07, 2.07, 2.07, 2.07, 2.07]}, "guest_off_its_site_Å": 0.0, "largest_move_of_a_host_atom_Å": 0.42, "the_cell's_moment_μB": 0, "highest_filled_orbital": {"eV": 7.81, "percent_on_the_guest": 89}, "lowest_empty_orbital": {"eV": 16.46, "percent_on_the_guest": 1}}}}}, "structure": {"host": {"relaxed_in": "r²SCAN", "relaxed_by": "our DFT code", "cell": {"a": 4.884, "c": 12.484}, "sites": [["Al", "6b", 0, 0, 0], ["F", "18e", 0.4135, 0, 0.25]], "starting_structure": "a measured one from the Crystallography Open Database"}, "defect_in_r²SCAN": {"supercell_vectors_Å": [[-4.884, -8.459, 0.0], [-9.768, 0.0, 0.0], [-4.884, -2.82, -8.323]], "the_16_nearest_atoms_from_the_guest_by_charge_Å": {"+1, not settled": [["F", -0.93, 1.19, -1.06], ["F", 0.93, -1.19, 1.06], ["F", -0.57, -1.41, -1.07], ["F", 0.57, 1.41, 1.07], ["F", 1.51, 0.21, -1.07], ["F", -1.51, -0.21, 1.07], ["Al", -2.47, 1.41, -2.1], ["Al", 2.47, -1.41, 2.1], ["Al", 0.01, -2.84, -2.1], ["Al", -0.01, 2.84, 2.1], ["Al", 2.46, 1.43, -2.1], ["Al", -2.46, -1.43, 2.1], ["F", 1.41, -3.14, -1.02], ["F", -1.41, 3.14, 1.02], ["F", 2.02, 2.79, -1.02], ["F", -2.02, -2.79, 1.02]], "0": [["F", -0.56, -1.44, -1.08], ["F", 0.56, 1.44, 1.08], ["F", 1.52, 0.23, -1.08], ["F", -1.52, -0.23, 1.08], ["F", -0.96, 1.21, -1.08], ["F", 0.96, -1.21, 1.08], ["Al", 0.0, 2.83, 2.09], ["Al", 0.0, -2.83, -2.09], ["Al", -2.45, -1.41, 2.09], ["Al", -2.45, 1.42, -2.09], ["Al", 2.45, -1.41, 2.09], ["Al", 2.45, 1.41, -2.09], ["F", -2.01, -2.8, 1.02], ["F", 2.01, 2.8, -1.02], ["F", -3.43, 0.34, -1.02], ["F", 3.43, -0.34, 1.02]], "-1": [["F", -0.56, -1.45, -1.09], ["F", 0.56, 1.45, 1.09], ["F", 1.63, 0.24, -1.14], ["F", -1.64, -0.24, 1.14], ["F", -1.02, 1.3, -1.15], ["F", 1.02, -1.3, 1.15], ["Al", -0.01, -2.8, -2.07], ["Al", 0.01, 2.8, 2.07], ["Al", 2.46, 1.4, -2.09], ["Al", -2.47, -1.4, 2.09], ["Al", -2.45, 1.44, -2.09], ["Al", 2.45, -1.44, 2.09], ["F", 1.43, -3.13, -1.02], ["F", -1.43, 3.13, 1.02], ["F", -2.03, -2.81, 1.03], ["F", 2.02, 2.81, -1.03]], "-2": [["F", 0.74, 1.58, 1.16], ["F", -1.74, -0.16, 1.16], ["F", -0.73, -1.59, -1.17], ["F", 1.74, 0.15, -1.17], ["F", -1.0, 1.43, -1.18], ["F", 1.01, -1.44, 1.16], ["Al", 0.04, 2.82, 2.07], ["Al", -2.46, -1.39, 2.07], ["Al", 2.46, 1.37, -2.08], ["Al", -2.42, 1.44, -2.08], ["Al", 2.43, -1.45, 2.07], ["Al", -0.03, -2.82, -2.08], ["F", -1.42, 3.13, 1.01], ["F", 2.01, 2.79, -1.02], ["F", -2.01, -2.8, 1.01], ["F", -3.43, 0.34, -1.03]]}}}, "notes": {"on all the methods": ["Charges from +2 to −4 were calculated, in a supercell of 64 atoms whose images lie 9.8 Å apart. There, at one mean-value k-point, away from Γ, VASP relaxed 60 defect structures with PBEsol, and then, with r²SCAN, the best at each charge that the defect held. A relaxation stops, often at its first step in the second functional, once it is predicted to gain under 4 meV more in the first or 8 meV in the second (16 after its first step), and that gain is counted. One that runs out of steps may have up to 50 meV left. The size correction (after Kumagai and Oba) uses a static permittivity of 4.7 to 5.0 by axis. Of the structures in PBEsol, 28 began from random distortions, at charges of +2, +1, 0, −1 and −2. Where PBEsol left other forms near the best there, the lowest few were relaxed in r²SCAN too. Last, two in PBEsol began from the best structure of a nearby charge. That stage found no clearly lower state that is counted.", "Only the nearest neighbours are listed, so longer bonds may be left out.", "Every value leaves out spin–orbit coupling, which in r²SCAN hardly changes the host's gap.", "The host was relaxed with its symmetry kept. On a coarser k-mesh that both codes took, VASP's gap with the supercell's PAW files differs from our DFT code's in HSE06 by −0.041 eV (−0.4%), and in DD-RSH-CAM by −0.172 eV (−1.1%). The conduction-band bottom is set by our DFT code's gap, so depths below it from VASP's cells would change by as much against VASP's own.", "DD-RSH-CAM's share of exact exchange comes from the electronic permittivity in r²SCAN, and wasn't made self-consistent. Fitted to the screening in the random-phase approximation on r²SCAN's bands, its inverse range is 1.55 Å⁻¹.", "The search can still miss a lower structure. In 91 settled defects of a random sample, twelve further random starting structures at each charge that they held lowered the least energy at some Fermi level by over 0.1 eV in 11, in r²SCAN's first supercell. The median of those falls was 0.4 eV (17% of the gap), and the largest 1.9 eV. Counting unstable charges too, 27 of 424 states fell by over 0.1 eV. This record's values include no such further random structures.", "To scale any error here, 0.1 eV is 0.95% of this crystal's gap in HSE06. The tests and other runs of ours that the methods' notes cite mostly used earlier builds of the programs."], "on r²SCAN": ["Aligned by the mean electrostatic potential, HSE06's valence-band top lies 1.18 eV below r²SCAN's, and its conduction-band bottom 0.26 eV above r²SCAN's, whose gap is 9.08 eV with the supercell's settings. Unless it is said below, a deep level stays put while those edges move, so its depth changes by that edge's shift.", "With r²SCAN, VASP also relaxed the states that are stable or nearly so in a larger supercell, of 152 atoms whose images lie 12.5 Å apart, and corrected them likewise. That changed their energies by −0.18 eV at +2, −0.02 eV at 0, −0.11 eV at −1 and −0.30 eV at −2. One more state was run in that cell, but at a charge of +1, a carrier that was held in the first cell didn't stay localised there by our test, which can be too strict, so its energy is less sure. The results include those changes, while the structures and the relaxation that follows a capture are the first cell's. Any other charge takes the change of the nearest one that was repeated. Counting from the valence-band top, the first cell alone gave (+1/0) at 0.84 eV; (0/−1) at 4.57 eV; (−1/−2) at 9.32 eV. Not all of that is settled. A still larger cell might move (−1/−2) and the formation energy by up to as much again, either way.", "It isn't clear whether one of its orbitals shifts with a band edge from r²SCAN to HSE06, which leaves its donor level (between 9.60 and 10.06 eV below the conduction-band bottom) unsettled.", "At a charge of −2, it has 6 F at 2.10 Å, where Al had 6 F at 1.80 Å. At a charge of −1, with one unpaired electron and 84% of the atoms' spin on one Cu, it has 6 F at 1.90 to 2.01 Å, where Al had 6 F at 1.80 Å. At a charge of 0, with two unpaired electrons and 62% of the atoms' spin on one Cu, it has 6 F at 1.88 Å, where Al had 6 F at 1.80 Å. At a charge of +1, with one unpaired electron and 54% of the atoms' spin on one Cu, it has 6 F at 1.86 Å, where Al had 6 F at 1.80 Å.", "At a charge of 0 the defect can capture an electron from the conduction-band bottom, which frees 6.04 eV. The atoms then move, by 1.4 amu^½ Å in mass-weighted distance, and give 1.42 eV to phonons, so the emission peaks at 4.62 eV. Of that relaxation, 0.62 eV is the correction for the cell's size, mostly for the ions' polarisation beyond it. The motion and its forces are only those within the cell. By the forces that set off that motion, the phonons' mean energy is 83 meV, and so the Huang–Rhys factor is 17. That makes the band 0.81 eV wide at half its height in the cold, and 0.84 eV at 300 K. The two states' parabolas cross 3.8 eV up, which is the classical barrier to capture without light. Any error in HSE06's gap passes into these energies. Stiff modes rule the phonons' mean energy, so the Huang–Rhys factor is a lower bound. This isn't the light of a transition within Cu's own d or f shells, which wasn't calculated. In our tests of an earlier version of this method in GaN, emission peaks were 0.15 to 0.9 eV too low, or 4 to 26% of its gap.", "At a charge of 0 at least one starting structure didn't settle, or moved atoms too far out for this cell, and is left out. Where Cu has a partly filled d or f shell, its levels are less sure, since r²SCAN misplaces such a shell.", "At a charge of +1, but for the move of the valence-band top to HSE06's, holes are bound hardly more deeply than in the perfect crystal, if at all, and may lie on the host. So that charge isn't counted. Whether a charge more positive than 0 is stable isn't known, since that turns on an energy that this method can't give.", "These numbers aren't settled, and are only for information. With the Fermi level at the valence-band top, the formation energy came out at −0.53 eV at a charge of +2 and −0.54 eV at +1. Counted from the valence-band top, the runs put the level (+1/0) at 0.92 eV.", "With the Fermi level at the valence-band top, the formation energy is 25.85 eV at a charge of −3 and 37.64 eV at −4. By these runs those charges are never stable, and in a larger cell the defect may not keep them.", "F₂ is taken as no richer than at 1000 K and 1 bar, and all else is at 0 K. With the Fermi level less than 5.66 eV below the conduction-band bottom its energy is below zero, so it would form until it had pushed the Fermi level back.", "The size correction reaches 2.2 eV in the first supercell, so the energy at a charge of −2 is less sure. HSE06 often makes so wide a gap too narrow, by a few tenths of an eV or, in the widest, by over 2 eV, so levels may lie further from one edge or both than is given, and one just inside the true gap may be missed. The edges' error also passes into the formation energies of charged states, and of those with a shallow or localised carrier.", "The chemical potentials rest on energies at 0 K in r²SCAN, by our DFT code, of the elements, the host and any competing phases, each relaxed within its symmetry and searched for lower magnetic states in small cells. Those phases were picked from lists of known and predicted crystals by earlier calculations and learned potentials' estimates, so one may have been missed. Unmeasured cells that seem to be only the host with a little of the guest weren't counted.", "The formation energy depends only on the difference between the two chemical potentials, and other pairs may give the same.", "The potentials depend on a compound of which our lists have no measured structure. If it isn't really so stable, the defect would usually cost less."], "on HSE06": ["Our DFT code then relaxed the perfect cell and ten of the defect's structures in HSE06, on the same lattice. The perfect cell's atoms moved by up to 0.01 Å, which gained 0.02 eV, and the defect's structures were given the same moves beforehand. The valence-band top and the gap of 10.54 eV are HSE06's by our DFT code for the crystal's own cell, whose atoms were relaxed likewise, but on a k-mesh and with its symmetry kept. That widened the gap by 0.03 eV.", "The study in r²SCAN has these doubts. At a charge of +1, but for the move of the valence-band top to HSE06's, holes are bound hardly more deeply than in the perfect crystal, if at all, and may lie on the host. So that charge isn't counted. Whether a charge more positive than 0 is stable isn't known, since that turns on an energy that this method can't give. The hybrid started only from its structures and what those became in the other hybrid, so a level beside a charge of +1 isn't settled here either.", "At each structure's end our DFT code searched for a lower electronic state, with the net spin free. The atoms were held in that search, so it can miss a state that is lower only once they have moved. For the states that count it found none more than 0.03 eV lower.", "At a charge of +2 the defect was also relaxed from the structure and spin that it has in DD-RSH-CAM, which gave the state that counts, whose gain on relaxing is from there. At a charge of +1 the defect was also relaxed from the structure and spin that it has in DD-RSH-CAM, which gave no clearly lower state that it holds tightly. At a charge of −4 the defect was also relaxed from the structure and spin that it has in DD-RSH-CAM, which gave no clearly lower state that it holds tightly.", "With r²SCAN, VASP also relaxed the states that are stable or nearly so in a larger supercell, of 152 atoms whose images lie 12.5 Å apart, and corrected them likewise. That changed their energies by −0.18 eV at +2, −0.02 eV at 0, −0.11 eV at −1 and −0.30 eV at −2. One more state was run in that cell, but at a charge of +1, a carrier that was held in the first cell didn't stay localised there by our test, which can be too strict, so its energy is less sure. HSE06 wasn't run in that cell, and its energies at those charges are given the same changes. A still larger cell might move a level by up to as much again, either way. Any other charge takes the change of the nearest one that was repeated.", "As the Fermi level rises through the gap, the defect's charge goes from 0 to −1, then −2. (0/−1) lies 3.88 eV above the valence-band top and 6.67 eV below the conduction-band bottom. (−1/−2) lies 9.13 eV above the valence-band top and 1.41 eV below the conduction-band bottom. No positive state was found to be stable in the gap (though the crossing (+1/0) lies only 0.01 eV inside the valence band).", "Counting from the valence-band top, the study from r²SCAN's energies, in HSE06's gap of 10.52 eV on r²SCAN's structure, has (+1/0) at 0.92 eV; (0/−1) at 4.48 eV; (−1/−2) at 9.13 eV. Not all of that study's levels are settled.", "At a charge of −2, it has 6 F at 2.10 Å, where Al had 6 F at 1.80 Å. At a charge of −1, with one unpaired electron and 87% of the atoms' spin on one Cu, it has 6 F at 1.90 to 2.00 Å, where Al had 6 F at 1.80 Å. At a charge of 0, with two unpaired electrons and 68% of the atoms' spin on one Cu, it has 6 F at 1.86 Å, where Al had 6 F at 1.80 Å.", "The defect's own relaxation in HSE06 gained 0.63 eV at +2, 0.17 eV at +1, 0.03 eV at 0, 0.01 eV at −1, 0.01 eV at −2, 0.02 eV at −3 and 0.04 eV at −4.", "At a charge of 0 the defect can capture an electron from the conduction-band bottom, which frees 6.67 eV. The atoms then move, by 1.6 amu^½ Å in mass-weighted distance, and give 1.75 eV to phonons, so the emission peaks at 4.92 eV. Of that relaxation, 0.66 eV is the correction for the cell's size, mostly for the ions' polarisation beyond it. The motion and its forces are only those within the cell. By the forces that set off that motion, the phonons' mean energy is 85 meV, and so the Huang–Rhys factor is 21. That makes the band 0.91 eV wide at half its height in the cold, and 0.94 eV at 300 K. The two states' parabolas cross 3.5 eV up, which is the classical barrier to capture without light. Any error in HSE06's gap passes into these energies. Stiff modes rule the phonons' mean energy, so the Huang–Rhys factor is a lower bound. This isn't the light of a transition within Cu's own d or f shells, which wasn't calculated. This hybrid's light, as it's calculated here, wasn't checked against measurement.", "At a charge of 0 at least one starting structure didn't settle, or moved atoms too far out for this cell, and is left out. Where Cu has a partly filled d or f shell, its levels are less sure, since its starting structures and spins come from semilocal functionals, and a hybrid too can misplace such a shell.", "HSE06 often makes so wide a gap too narrow, by a few tenths of an eV or, in the widest, by over 2 eV, so levels may lie further from one edge or both than is given, and one just inside the true gap may be missed."], "on DD-RSH-CAM": ["Our DFT code then relaxed the perfect cell and eight of the defect's structures in DD-RSH-CAM, on the same lattice. The perfect cell's atoms moved by up to 0.14 Å, which gained 0.98 eV, and the defect's structures were given the same moves beforehand. The valence-band top and the gap of 15.53 eV are DD-RSH-CAM's by our DFT code for the crystal's own cell, whose atoms were relaxed likewise, but on a k-mesh and with its symmetry kept. That widened the gap by 0.12 eV. DD-RSH-CAM's share of exact exchange falls from 100% at short range to 51% at long range, which is the inverse of the crystal's electronic permittivity, and is half way between at 0.3 Å.", "The study in r²SCAN has these doubts. At a charge of +1, but for the move of the valence-band top to HSE06's, holes are bound hardly more deeply than in the perfect crystal, if at all, and may lie on the host. So that charge isn't counted. Whether a charge more positive than 0 is stable isn't known, since that turns on an energy that this method can't give. The hybrid started only from its structures and what those became in the other hybrid, so a level beside a charge of +1 isn't settled here either.", "At each structure's end our DFT code searched for a lower electronic state, with the net spin free. The atoms were held in that search, so it can miss a state that is lower only once they have moved. At a charge of +2 the state that counts is that search's, with four unpaired electrons, and lies 4.89 eV below the state with no net spin from which the search began, which is part of its gain on relaxing.", "At a charge of +1 the defect was also relaxed from the structure and spin that it has in HSE06, which gave no clearly lower state that it holds tightly.", "With r²SCAN, VASP also relaxed the states that are stable or nearly so in a larger supercell, of 152 atoms whose images lie 12.5 Å apart, and corrected them likewise. That changed their energies by −0.18 eV at +2, −0.02 eV at 0, −0.11 eV at −1 and −0.30 eV at −2. One more state was run in that cell, but at a charge of +1, a carrier that was held in the first cell didn't stay localised there by our test, which can be too strict, so its energy is less sure. DD-RSH-CAM wasn't run in that cell, and its energies at those charges are given the same changes. A still larger cell might move a level by up to as much again, either way. Any other charge takes the change of the nearest one that was repeated.", "As the Fermi level rises through the gap, the defect's charge seems to go from +2 to +1, then 0, then −1, then −2. (+2/+1) isn't settled, and came out 2.18 eV above the valence-band top and 13.34 eV below the conduction-band bottom. (+1/0) isn't settled, and came out 3.01 eV above the valence-band top and 12.52 eV below the conduction-band bottom. (0/−1) lies 7.11 eV above the valence-band top and 8.42 eV below the conduction-band bottom. (−1/−2) lies 13.95 eV above the valence-band top and 1.58 eV below the conduction-band bottom.", "Counting from the valence-band top, the study from r²SCAN's energies, in HSE06's gap of 10.5 eV, has (+1/0) at 0.92 eV; (0/−1) at 4.48 eV; (−1/−2) at 9.13 eV. That puts (+1/0) 9.60 eV, (0/−1) 6.04 eV and (−1/−2) 1.39 eV below HSE06's conduction-band bottom. Not all of that study's levels are settled.", "At a charge of −2, it has 6 F at 2.07 Å, where Al had 6 F at 1.77 Å. At a charge of −1, with one unpaired electron and 93% of the atoms' spin on one Cu, it has 6 F at 1.89 to 1.97 Å, where Al had 6 F at 1.77 Å. At a charge of 0, with two unpaired electrons and 83% of the atoms' spin on one Cu, it has 6 F at 1.83 Å, where Al had 6 F at 1.77 Å. At a charge of +1, with one unpaired electron and 88% of the atoms' spin on one Cu and one F, it has 5 F at 1.74 to 1.81 Å, where Al had 6 F at 1.77 Å (of which 1 F is now 2.13 Å away). At a charge of +2, with four unpaired electrons and 90% of the atoms' spin on one Cu and two F, it has 6 F at 1.74 to 2.11 Å, where Al had 6 F at 1.77 Å, and lies 0.3 Å off the site.", "At a charge of −4 it can rearrange, but the best such structure that was found misses being stable by 0.09 eV where it comes nearest: it has 5 F at 2.06 to 2.42 Å and 1 Al at 2.20 Å, where Al had 6 F at 1.77 Å (of which 1 F is now 3.07 Å away), and lies 0.5 Å off the site, and one F atom has moved 2.4 Å away from the defect's site.", "The defect's own relaxation in DD-RSH-CAM gained 6.28 eV at +2, 1.60 eV at +1, 0.06 eV at 0, 0.05 eV at −1, 0.13 eV at −2, 0.24 eV at −3 and 0.59 eV at −4.", "At a charge of 0 the defect can capture an electron from the conduction-band bottom, which frees 8.42 eV. The atoms then move, by 2.0 amu^½ Å in mass-weighted distance, and give 1.90 eV to phonons, so the emission peaks at 6.52 eV. Of that relaxation, 0.65 eV is the correction for the cell's size, mostly for the ions' polarisation beyond it. The motion and its forces are only those within the cell. By the forces that set off that motion, the phonons' mean energy is 91 meV, and so the Huang–Rhys factor is 21. That makes the band 0.98 eV wide at half its height in the cold, and 1.01 eV at 300 K. The two states' parabolas cross 5.6 eV up, which is the classical barrier to capture without light. Any error in DD-RSH-CAM's gap passes into these energies. Stiff modes rule the phonons' mean energy, so the Huang–Rhys factor is a lower bound. This isn't the light of a transition within Cu's own d or f shells, which wasn't calculated. This hybrid's light, as it's calculated here, wasn't checked against measurement.", "At a charge of 0 at least one starting structure didn't settle, or moved atoms too far out for this cell, and is left out. Where Cu has a partly filled d or f shell, its levels are less sure, since its starting structures and spins come from semilocal functionals, and a hybrid too can misplace such a shell.", "In our tests on seven alkali halides, DD-RSH-CAM's gap was within 0.45 eV of the measured one in five, and 0.8 and 1.3 eV too wide in the two fluorides. So this gap may be too wide, and levels may lie nearer one edge or both than is given.", "The search can miss holes that are trapped on separate anions, and the hybrid was given a further start for them only where its notes say so, on one choice of atoms. So a state with several holes may lie lower than any here, by some tenths of an eV or more, which would move or add levels on the valence band's side."]}, "run_times": ["HSE06 single point, with a search for lower states, in our DFT code, 2 runs (64 atoms): 109 to 483 s each on 8 vCPUs (AMD EPYC).", "HSE06 relaxation, with a search for lower states, in our DFT code, 13 runs (64 atoms): 71 to 1,514 s each on 8 vCPUs (AMD EPYC, Intel Xeon).", "HSE06 band edges of the host in our DFT code (8 atoms): 6 s on 16 vCPUs (AMD EPYC).", "HSE06 relaxation of the host's own cell in our DFT code (8 atoms): 19 s on 8 vCPUs (AMD EPYC).", "HSE06 band edges of the host in our DFT code (8 atoms): 10 s on 8 vCPUs (AMD EPYC).", "DD-RSH-CAM single point, with a search for lower states, in our DFT code, 2 runs (64 atoms): 190 to 1,785 s each on 8 vCPUs (AMD EPYC, Intel Xeon).", "DD-RSH-CAM relaxation, with a search for lower states, in our DFT code, 10 runs (64 atoms): 182 to 12,552 s each on 8 vCPUs (AMD EPYC, Intel Xeon).", "DD-RSH-CAM band edges of the host in our DFT code (8 atoms): 11 s on 16 vCPUs (AMD EPYC).", "DD-RSH-CAM relaxation of the host's own cell in our DFT code (8 atoms): 32 s on 8 vCPUs (AMD EPYC).", "DD-RSH-CAM band edges of the host in our DFT code (8 atoms): 18 s on 8 vCPUs (AMD EPYC).", "HSE06 single point of a reference in our DFT code, 2 runs (1 atoms): 11 to 38 s each on 8 vCPUs (AMD EPYC).", "r²SCAN single point, with a search for lower states, in our DFT code, 5 runs (64 atoms): 21 to 110 s each on 8 vCPUs (AMD EPYC, Intel Xeon).", "r²SCAN single point of a reference in our DFT code, 2 runs (1 atoms): 3 to 8 s each on 8 vCPUs (AMD EPYC, Intel Xeon).", "G₀W₀ of the host in our DFT code (8 atoms): 5 s on 16 vCPUs (AMD EPYC).", "G₀W₀ of a doped supercell in our DFT code (64 atoms): 59 s on 16 vCPUs (Intel Xeon)."]}